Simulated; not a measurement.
{"formula": "LaAs2", "space_group": "P2_1/c", "property": "surface energy and band edges", "of": {"face": "(1 2 -1)", "termination": "La, with LaAs3 at 0.14 Å beneath it as cut"}, "method": {"name": "r²SCAN+rVV10 on a slab, with HSE06 for the band edges that are marked so", "program": "dft", "known_error": "In our tests on ten faces, ionisation energies were on average 0.4 eV off in HSE06 and 0.8 in r²SCAN, and up to 1.1 and 1.7 too low (MgO), and seven faces' affinities 0.3 and 0.4 eV off on average, and up to 0.9 and 1.2; the surface energy is untested."}, "notes": ["The band edges given are the crystal's own.", "Broken As–As bonds may be left dangling, and a face that rebonds can have a far lower energy and other band edges.", "The surface stress is rough: in our test on one face of a metal, it went from 0.8 to 1.9 N/m with the mesh and the thickness.", "The cut breaks 14.2 La–As (3.06 to 3.25 Å) and 2.7 As–As (2.46 to 2.50 Å) bonds per nm², for the two new faces together.", "The slab is bare and stoichiometric. A learned potential (PET-OMat) chose its cut and starting positions, from which r²SCAN+rVV10 relaxed it, with its middle held. A reconstruction may have been missed."], "caution": "Some of these results are doubtful; see the notes after them.", "values": {"surface_energy_J_per_m2": 0.96, "ionisation_energy_eV": 3.7, "electron_affinity_eV": 3.41, "ionisation_energy_hse06_eV": 3.71, "electron_affinity_hse06_eV": 3.32, "work_function_eV": 3.81, "gap_at_face_eV": 0.0, "tensile_surface_stress_averaged_over_directions_N_per_m": 0.9, "outer_atoms_move_out_from_slab_middle_A": {"La": -0.23}}, "structure": {"cell": {"a": 4.24, "b": 6.935, "c": 10.683, "beta": 106.6}, "sites": [["La", "4e", 0.0877, 0.1847, 0.361], ["As", "4e", 0.284, 0.6228, 0.4506], ["As", "4e", 0.4649, 0.15, 0.6704]], "relaxed_in": "r²SCAN+rVV10", "starting_structure": "a calculated one from the Materials Project", "slab": {"atoms": 72, "thickness_A": 16.1, "surface_cell": {"a": 10.31, "b": 10.95, "gamma": 84.9}}}, "ground_state": {"method": "r²SCAN+rVV10", "program": "dft", "energy_above_hull_meV_per_atom": 0, "magnetic_order": "none"}, "notes_on_the_results": {"notes": ["The face has states of its own at the Fermi level. Moments or a larger reconstruction could open a gap and lower the energy.", "In the slab's middle the Fermi level lies 0.1 eV under the crystal's gap. In a thick crystal, charge would pass between the face and the inside and bend the bands, so the ionisation energy and the affinity may be too low by about as much.", "HSE06 was run on a mesh that is coarse for a slab with no gap, so its band edges are less sure.", "The remaining notes are on the crystal's structure and ground state.", "In r²SCAN+rVV10, a gap as narrow as this crystal's is often half the real one, or less."]}, "run_times": {"this_property": ["The learned potential PET-OMat, first guess at the structure, which DFT may not use (12 atoms): 11 s on 4 vCPUs (AMD EPYC).", "The learned potential PET-OMat, screening and relaxations of candidate slabs, 3 runs (at most 128 atoms): from 40 s (1 face) to 3.6 min (16 faces) on 16 vCPUs, summing to 5.3 min.", "r²SCAN+rVV10 relaxation in a fixed cell, 8 runs (cell with vacuum): from 40 s (36 atoms, 8 k-points, 5 steps) to 3.8 min (72 atoms, 16 k-points, 7 steps) on 16 vCPUs (AMD EPYC), summing to 15 min.", "r²SCAN+rVV10 single point, 12 runs: from 9 s (12 atoms, 135 k-points) to 3.7 min (72 atoms, 30 k-points, cell with vacuum) on 16 vCPUs (AMD EPYC), summing to 13 min.", "r²SCAN+rVV10 single point with band energies (60 atoms, 15 k-points, bands at 14 k-points, cell with vacuum): 2.4 min on 16 vCPUs (AMD EPYC).", "r²SCAN+rVV10 single point with band energies, 2 runs (12 atoms, bands at 1 k-point): 14 s (48 k-points) and 17 s (72 k-points) on 4 vCPUs (AMD EPYC).", "HSE06 single point with band energies (12 atoms, 48 k-points, bands at 7 k-points): 53 s on 16 vCPUs (AMD EPYC).", "HSE06 single point (36 atoms, 6 k-points, cell with vacuum): 2.8 h on 16 vCPUs (AMD EPYC).", "HSE06 single point, 2 runs (48 atoms, cell with vacuum): 1.9 h (4 k-points) and 4.6 h (6 k-points) on 32 vCPUs (AMD EPYC).", "Together these used 262 vCPU-hours.", "These runs were for 3 cuts of its faces together."]}}